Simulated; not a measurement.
{"formula": "PdCu2Ag", "space_group": "Fm-3m", "property": "orbital make-up of the electronic states", "method": {"name": "r²SCAN, with Löwdin's projections of the states", "program": "our DFT code", "known_error": "In our tests on 61 crystals, our DFT code and VASP agreed within 0.05 eV on a centre and 1 point on a share nine times in ten, but another choice of orbitals often changes a share by 10 to 60% of itself, and typically moves a centre by 0.1 eV, or by 0.3 for an early metal's d and 0.7 for a metal's p."}, "notes": ["Our DFT code projects the states on free atoms' orbitals, made orthogonal by Löwdin's method, and our own script averages over energy, so counts and shares are approximate.", "A shell's centre is the mean energy of the middle 80% of its filled states, over all its element's atoms, and its marks are the means around their 10% and 90% points. Its count includes its share of the bonds, so a formally empty shell has one too.", "Energies are from the Fermi level, and states are counted down to −12 eV. A shell may have gaps between its marks, so its centre is a mean and needn't be a level. Weight in a distant band can pull a mark far out, and the centre too.", "Densities of states are of both spins, and are converged to about 5%, except beside narrow peaks and in dips. Those at the Fermi level are averaged over about 0.1 eV, so beside a steep edge they take in its tail."], "caution": "Some of these results are doubtful; see the notes after them.", "structure": {"cell": {"a": 6.035}, "sites": [["Pd", "4a", 0, 0, 0], ["Cu", "8c", 0.25, 0.25, 0.25], ["Ag", "4b", 0.5, 0.5, 0.5]], "relaxed_in": "r²SCAN", "starting_structure": "a calculated one from the Alexandria database"}, "values": {"filled_shells": {"Pd 4d": {"electrons_per_atom": 9.5, "centre_eV": -2.84, "lower_mark_eV": -4.9, "upper_mark_eV": -1.3}, "Cu 3d": {"electrons_per_atom": 9.8, "centre_eV": -2.39, "lower_mark_eV": -4.1, "upper_mark_eV": -1.4}, "Ag 4d": {"electrons_per_atom": 9.8, "centre_eV": -5.15, "lower_mark_eV": -6.0, "upper_mark_eV": -2.7}}, "states_at_the_fermi_level_per_eV_per_atom": 0.28, "mean_states_per_eV_per_atom_in_ranges_from_the_fermi_level": {"−1.5 to 0 eV": 0.93, "−0.3 to 0 eV": 0.26, "0 to 0.3 eV": 0.29, "0 to 1.5 eV": 0.28}, "shares_at_the_fermi_level_percent": {"Pd 4d": 21, "Cu 3d": 15, "Ag 4d": 5, "the rest": 58}, "states_at_the_fermi_level_per_eV_per_atom_of_its_element": {"Pd 4d": 0.24, "Cu 3d": 0.086, "Ag 4d": 0.055}}, "ground_state": {"method": "r²SCAN", "program": "our DFT code", "energy_above_hull_meV_per_atom": 64, "magnetic_order": "none"}, "notes_on_the_results": {"notes": ["Within 1.5 eV of the Fermi level the density of states, per eV and atom and averaged over about 0.1 eV, is highest (3.42) at −1.45 eV. It stays above half of that from −2.58 to −1.18 eV, which reaches beyond those 1.5 eV. Within 1.5 eV of the Fermi level it is lowest (0.22) at −0.35 eV.", "The rest of the states lies in shells that aren't named, such as most elements' outer s, or in no orbital, as between the atoms. At the Fermi level it is so large that the named shells are a poor description. Most metals' empty p shells aren't projected on, so their neighbours' counts and shares take in part of that weight."]}, "run_times": {"this_property": ["Our DFT code, r²SCAN single point with density of states (4 atoms, 10×10×10 k-mesh, 19×19×19 k-mesh for the density of states): 13 s on 4 vCPUs (Intel Xeon)."]}}